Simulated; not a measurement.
{"formula": "TeF4", "space_group": "P2_12_12_1", "property": "lattice thermal conductivity", "of": {"temperature_K": 300}, "method": {"name": "the phonons' Boltzmann equation by relaxation times, with three-phonon and isotope scattering, and wave-like tunnelling between branches, on forces from r²SCAN+rVV10", "program": "The DFT code and phono3py 4.13, with our own scripts for the force constants", "known_error": "In our tests near 300 K, some in PBEsol, crystals that were too anharmonic for this method or had imaginary modes came out at 0.3 to 4 times the measured value."}, "notes": ["An element's sites are numbered in the order in which the structure lists them.", "Wavevectors q are in the reciprocal axes of the conventional cell.", "The values leave out spin–orbit coupling.", "The remaining notes are on the crystal's structure and ground state.", "The gap of a halide in r²SCAN+rVV10 is typically 25 to 35% too narrow, by our tests.", "With spin–orbit coupling a gap in r²SCAN+rVV10 is usually too narrow, so it needn't be nearer the real one than the gap without."], "caution": "Some of these results are doubtful; see the notes after them.", "values": {}, "structure": {"cell": {"a": 4.894, "b": 6.444, "c": 8.974}, "sites": [["Te", "4a", 0.1484, -0.0064, 0.3707], ["F", "4a", 0.1214, 0.678, 0.252], ["F", "4a", 0.0099, 0.1161, 0.9391], ["F", "4a", 0.1641, 0.974, 0.6913], ["F", "4a", 0.2113, 0.745, 0.926]], "relaxed_in": "r²SCAN+rVV10", "starting_structure": "a measured one from the Crystallography Open Database"}, "ground_state": {"method": "r²SCAN+rVV10", "program": "dft", "energy_above_hull_meV_per_atom": 0, "magnetic_order": "none"}, "notes_on_the_results": {"notes": ["The conductivity isn't settled, since the fitted force constants give imaginary phonons, among them one of 11i cm⁻¹ at q = (0, 0, 1/6) (in the Brillouin zone of P2_12_12_1), with 62% of its kinetic energy on Te and 38% on F (10% on F2), so the crystal may be unstable at 0 K in this method, though the error from the fit or the k-points can be as large in a soft mode.", "With the imaginary modes simply left out, phono3py gives 0.92 W/(m K) at 300 K, as a mean over directions, with principal values from 0.75 to 1.2. That is by relaxation times and tunnelling, and without four-phonon scattering. It may be far off, and counts as no value. In our test in DFT, five real crystals with modes of up to 110i cm⁻¹ came out at 0.3 to 1.9 times their measured conductivities.", "A separate calculation of its harmonic spectrum, by frozen waves, found no imaginary mode at its own wavevectors.", "The remaining notes are on the crystal's structure and ground state.", "Its volume ends 12% smaller and its cell's a ends 9% shorter than in the measured structure from which it began. The calculation leaves out thermal and zero-point expansion."]}, "run_times": {"this_property": ["Drawing of randomly displaced supercells: 2 s on 4 vCPUs (AMD EPYC).", "r²SCAN+rVV10 single point, 74 runs: from 6 s (60 atoms, 4 k-points) to 29 s (100 atoms, 6 k-points) on 16 vCPUs (AMD EPYC), summing to 15 min.", "r²SCAN DFPT permittivity and Born charges with their ground state (20 atoms, 36 k-points, further k-points of its own for the field's response): 47 s on 4 vCPUs (Intel Xeon 6975P-C).", "phono3py, harmonic phonons, after a fit of force constants to given forces (20 atoms, 315 q-points): 1.9 min on 16 vCPUs (AMD EPYC).", "phono3py, phonon Boltzmann transport by relaxation times with three-phonon scattering, after a fit of force constants to given forces (20 atoms, 315 q-points): 3.6 min on 16 vCPUs (AMD EPYC).", "Together these used 5.5 vCPU-hours."]}}